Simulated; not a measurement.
{"subject": "a clean grain boundary", "material": "Ir (fcc)", "boundary": "Σ57 (445)[1-10] symmetric tilt boundary", "method": "Plane-wave PAW DFT in our DFT code, at 0 K, without vibrations or spin–orbit coupling. The cell is a periodic bicrystal of 130 atoms, with two equivalent boundaries about 17 Å apart. r²SCAN relaxed its atoms (to 0.01 eV/Å, from a shaken start in place of the program's test for saddles) and its third vector, with the other two held at r²SCAN's bulk lattice. The boundary's energy is the bicrystal's excess over the perfect crystal, on the same k-points in the plane. The work of separation is the energy to part one boundary into two faces in the same repeat, so it has no plastic work and no larger reconstruction. The faces are as the cut leaves them, and may keep part of the boundary. r²SCAN relaxed the faces on a coarser mesh, and their energy is on the bicrystal's. The values in PBEsol and RPBE are single points on r²SCAN's structures, scaled evenly to each method's own bulk volume. The bicrystal's mesh has 64 k-points, a Gaussian smearing of 0.15 eV is extrapolated to none, and the smooth cutoff's middle is 570 eV in r²SCAN, 450 eV in PBEsol and 450 eV in RPBE. The search for lower electronic states was on for these energies.", "search": "Potentials only proposed the structures. 860 trials, many with annealing, varied the grains' slide and the boundary's number of atoms, in one coincidence cell alone. Most ran on the learned potential NEP89, and the learned potential PET-MAD ranked the best. The first two searches, which were independent, ended on the same energy. r²SCAN relaxed 3 candidates, and this is the lowest that ended soundly, or the simplest within 0.003 J/m² plus 0.7% of it. The cut is the weakest that the potential found among 96 flat and wavy ones, with the two weakest compared in r²SCAN.", "lab_check": "This sort missed its lab check, of clean boundaries in metals. The median of three of our higher-energy boundaries stood for a polycrystal. The energies were measured hot, and ours are at 0 K. Works of separation are unchecked.", "our_tests": "These are of samples from all our crystals. Of 62 boundaries searched again, about three times as long and from other seeds, 4 fell by 3 to 5% in energy and no other by over 1%. In 30, grains 1.7 times as thick changed the energy by 1.3% on average (at most 6.5%), and the excess volume by 0.03 Å (10% of its mean). Relaxing 13 again, with no symmetry and the program's own tolerances and test for saddles, left 12 within 0.5%, while one grain of the other transformed. On six, VASP's r²SCAN was within 3% of our DFT code's in the work of separation, and in the energy within 4%, or 0.003 J/m² for a twin of 0.02.", "geometry": {"relation": "The upper grain is the lower one turned by 180° about the boundary's normal.", "disorientation_deg": 61.1, "lower_grain's_directions": {"x": "[1-10]", "y": "[55-8]"}, "r²SCAN_lattice_constants_A": [3.845, 3.845, 3.845], "in_series": ["symmetric tilt about [1-10], at 97.0° (the tilt angle, which is 0° on (001))"]}, "boundary_energy_J_m2": {"r²SCAN": 1.447, "PBEsol": 1.517, "RPBE": 1.299}, "work_of_separation_J_m2": {"r²SCAN": 3.98, "PBEsol": 4.24, "RPBE": 3.2}, "agreement": "The methods agree on the sign of the boundary's energy, and span 15% of r²SCAN's value. The methods agree on the sign of the work of separation, and span 26% of r²SCAN's value.", "r²SCAN_plain_faces": {"about": "r²SCAN relaxed the perfect crystal's slab, 14 Å thick or more and in its smallest repeat, at the flat cut on this plane that the potential found weakest. Where the grains' planes differ, it's the mean of their two slabs. The work to those faces is the work of that cleaving less the boundary's energy.", "work_of_cleaving_the_perfect_crystal_J_m2": 5.42, "work_of_separation_to_those_faces_J_m2": 3.97}, "r²SCAN_form": {"about": "A bond joins atoms within 3.28 Å. An atom is disturbed if its nearest shells, of twelve or more atoms, lie, as a root mean square, over a tenth of the shortest bond from their places in either grain. A hole's radius is the distance from its middle to the nearest nucleus. Counts are for one boundary.", "excess_volume_A3_per_A2": 0.24, "repeat_in_coincidence_cells": 1, "repeat's_area_A2": 55.8, "the_boundary's_plane_is": "a glide plane", "disturbed_atoms_per_nm2": 25.1, "net_bonds_missing_per_nm2": 10.8, "bonds_cut_in_separation_per_nm2": 39.4, "shortest_distances_A": {"bicrystal": {"Ir–Ir": 2.55}, "bulk": {"Ir–Ir": 2.72}}, "roomiest_hole's_radius_A": {"bicrystal": 2.22, "bulk": 1.92}}, "r²SCAN_sites": {"about": "The 11 most disturbed of the boundary's unlike sites, and then the bulk's.", "columns": ["element", "height_over_the_boundary_A", "in_each_repeat", "bonds", "shortest_bond_A", "mean_bond_A", "voronoi_volume_A3", "bader_charge_e"], "rows": [["Ir", 1.41, 2, 11, 2.55, 2.69, 14.4, -0.03], ["Ir", 1.54, 2, 12, 2.66, 2.83, 15.9, -0.03], ["Ir", 0.52, 2, 10, 2.55, 2.63, 14.3, 0.01], ["Ir", 2.31, 2, 10, 2.56, 2.68, 15.4, 0.0], ["Ir", 1.64, 2, 12, 2.63, 2.72, 14.2, -0.04], ["Ir", 1.69, 2, 12, 2.72, 2.76, 14.9, -0.02], ["Ir", 0.86, 2, 11, 2.72, 2.76, 16.0, 0.03], ["Ir", 4.25, 2, 12, 2.67, 2.77, 15.0, -0.02], ["Ir", 0.55, 2, 12, 2.67, 2.71, 14.0, 0.03], ["Ir", 4.03, 2, 12, 2.68, 2.76, 14.7, 0.0], ["Ir", 0.62, 2, 12, 2.71, 2.75, 14.6, 0.0], ["Ir", "bulk", null, 12, 2.72, 2.72, 14.2, 0.0]]}, "r²SCAN_other_forms": [{"repeat_in_coincidence_cells": 1, "boundary_energy_J_m2": 1.519, "excess_volume_A3_per_A2": 0.27}, {"repeat_in_coincidence_cells": 1, "boundary_energy_J_m2": 1.522, "excess_volume_A3_per_A2": 0.24}], "r²SCAN_structure": {"about": "The relaxed bicrystal, in Cartesian Å. One boundary lies at z = 16.79, and the other at about 0.", "cell": [[2.719, 0.0, 0.0], [0.0, 20.527, 0.0], [0.0, 0.0, 33.587]], "atoms": ["Ir 0.68 8.17 0.52", "Ir 2.04 5.87 0.55", "Ir 0.68 3.53 0.62", "Ir 2.04 1.18 0.86", "Ir 0.68 19.41 1.41", "Ir 2.04 12.14 1.54", "Ir 2.04 16.94 1.64", "Ir 0.68 14.55 1.69", "Ir 0.68 9.99 2.31", "Ir 2.04 7.65 2.68", "Ir 0.68 5.29 2.80", "Ir 2.04 2.97 2.97", "Ir 0.68 0.67 3.27", "Ir 2.04 18.82 3.63", "Ir 0.68 16.46 3.86", "Ir 2.04 14.12 4.03", "Ir 0.68 11.83 4.25", "Ir 2.04 9.48 4.59", "Ir 0.68 7.08 4.90", "Ir 2.04 4.74 5.07", "Ir 0.68 2.43 5.32", "Ir 2.04 0.10 5.59", "Ir 0.68 18.27 5.87", "Ir 2.04 15.92 6.11", "Ir 0.68 13.60 6.35", "Ir 2.04 11.28 6.58", "Ir 0.68 8.92 6.86", "Ir 2.04 6.56 7.15", "Ir 0.68 4.23 7.37", "Ir 2.04 1.89 7.62", "Ir 0.68 20.06 7.91", "Ir 2.04 17.72 8.15", "Ir 0.68 15.39 8.40", "Ir 2.04 13.07 8.65", "Ir 0.68 10.73 8.89", "Ir 2.04 8.38 9.17", "Ir 0.68 6.04 9.42", "Ir 2.04 3.70 9.64", "Ir 0.68 1.34 9.93", "Ir 2.04 19.51 10.22", "Ir 0.68 17.19 10.45", "Ir 2.04 14.87 10.69", "Ir 0.68 12.52 10.92", "Ir 2.04 10.16 11.20", "Ir 0.68 7.83 11.47", "Ir 2.04 5.52 11.72", "Ir 0.68 3.18 11.89", "Ir 2.04 0.79 12.20", "Ir 0.68 18.96 12.55", "Ir 2.04 16.67 12.76", "Ir 0.68 14.33 12.93", "Ir 2.04 11.97 13.17", "Ir 0.68 9.59 13.53", "Ir 2.04 7.29 13.82", "Ir 0.68 4.97 13.99", "Ir 2.04 2.62 14.11", "Ir 0.68 0.27 14.48", "Ir 0.68 16.24 15.10", "Ir 2.04 13.85 15.15", "Ir 2.04 18.65 15.25", "Ir 0.68 11.38 15.38", "Ir 2.04 9.09 15.93", "Ir 0.68 6.73 16.18", "Ir 2.04 4.40 16.24", "Ir 0.68 2.09 16.28", "Ir 2.04 12.36 17.31", "Ir 0.68 14.66 17.35", "Ir 2.04 17.00 17.41", "Ir 0.68 19.35 17.65", "Ir 2.04 1.12 18.20", "Ir 0.68 8.38 18.33", "Ir 0.68 3.59 18.43", "Ir 2.04 5.98 18.48", "Ir 2.04 10.54 19.11", "Ir 0.68 12.88 19.47", "Ir 2.04 15.24 19.59", "Ir 0.68 17.56 19.77", "Ir 2.04 19.85 20.06", "Ir 0.68 1.70 20.42", "Ir 2.04 4.06 20.66", "Ir 0.68 6.40 20.82", "Ir 2.04 8.70 21.04", "Ir 0.68 11.05 21.38", "Ir 2.04 13.45 21.70", "Ir 0.68 15.78 21.86", "Ir 2.04 18.10 22.12", "Ir 0.68 20.42 22.39", "Ir 2.04 2.25 22.67", "Ir 0.68 4.61 22.90", "Ir 2.04 6.93 23.14", "Ir 0.68 9.25 23.37", "Ir 2.04 11.61 23.66", "Ir 0.68 13.97 23.94", "Ir 2.04 16.30 24.17", "Ir 0.68 18.64 24.42", "Ir 2.04 0.46 24.70", "Ir 0.68 2.81 24.94", "Ir 2.04 5.13 25.19", "Ir 0.68 7.45 25.44", "Ir 2.04 9.80 25.68", "Ir 0.68 12.15 25.97", "Ir 2.04 14.49 26.21", "Ir 0.68 16.82 26.44", "Ir 2.04 19.18 26.72", "Ir 0.68 1.01 27.01", "Ir 2.04 3.34 27.24", "Ir 0.68 5.65 27.48", "Ir 2.04 8.01 27.71", "Ir 0.68 10.36 27.99", "Ir 2.04 12.69 28.27", "Ir 0.68 15.01 28.52", "Ir 2.04 17.34 28.68", "Ir 0.68 19.74 29.00", "Ir 2.04 1.56 29.34", "Ir 0.68 3.86 29.56", "Ir 2.04 6.20 29.72", "Ir 0.68 8.56 29.96", "Ir 2.04 10.94 30.32", "Ir 0.68 13.23 30.61", "Ir 2.04 15.55 30.79", "Ir 0.68 17.91 30.91", "Ir 2.04 20.25 31.27", "Ir 2.04 4.28 31.90", "Ir 0.68 6.67 31.95", "Ir 0.68 1.88 32.05", "Ir 2.04 9.15 32.18", "Ir 0.68 11.44 32.73", "Ir 2.04 13.79 32.97", "Ir 0.68 16.13 33.03", "Ir 2.04 18.43 33.07"]}, "run_times": ["search for the boundary's low forms, on the learned potential NEP89 (in LAMMPS) and the learned potential PET-MAD, 2 runs: 713 to 770 s each on 16 vCPUs (AMD EPYC).", "r²SCAN relaxation of the bulk, in our DFT code (1 atoms): 14 s on 16 vCPUs (AMD EPYC).", "r²SCAN relaxation of one form of the boundary, with single points of it and of the perfect crystal, in our DFT code, 3 runs (130 atoms): 449 to 841 s each on 32 vCPUs (AMD EPYC, Intel Xeon).", "r²SCAN single points of the bicrystal and the perfect crystal, in our DFT code, 4 runs (130 atoms): 93 to 113 s each on one H100.", "search for the weakest cut, on the learned potential PET-MAD (130 atoms): 125 s on 16 vCPUs (AMD EPYC).", "r²SCAN relaxation and single point of the cleaved cell, in our DFT code, 2 runs (130 atoms): 1,810 to 2,074 s each on 32 vCPUs (AMD EPYC).", "PBEsol relaxation of the bulk, in our DFT code (1 atoms): 16 s on 16 vCPUs (AMD EPYC).", "PBEsol single points of the bicrystal and the perfect crystal, in our DFT code (130 atoms): 43 s on one H100.", "PBEsol single point of the cleaved cell, in our DFT code (130 atoms): 1,284 s on 32 vCPUs (Intel Xeon).", "RPBE relaxation of the bulk, in our DFT code (1 atoms): 12 s on 16 vCPUs (AMD EPYC).", "RPBE single points of the bicrystal and the perfect crystal, in our DFT code (130 atoms): 45 s on one H100.", "RPBE single point of the cleaved cell, in our DFT code (130 atoms): 445 s on 32 vCPUs (AMD EPYC).", "search for the perfect crystal's weakest flat cut, on the learned potential PET-MAD (55 atoms): 23 s on 8 vCPUs (Intel Xeon).", "r²SCAN relaxation and single point of the cleaved cell, in our DFT code (55 atoms): 54 s on one H100."]}